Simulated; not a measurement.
{"formula": "ErS2", "space_group": "P2_1/c", "property": "electronic permittivity and Born charges", "method": {"name": "HSE06 perturbation theory, with the ions held, on the structure from r²SCAN", "program": "our DFT code", "known_error": "In our tests of HSE06 on 19 crystals without moments, the electronic permittivity was typically 2% from the measured one, and at worst 35% too low, but no tested crystal had 4f in the core."}, "notes": ["The indices and the reflectance, at normal incidence, hold well below the gap and above the vibrations, and the polarisability is by Clausius and Mossotti's relation. A single permittivity is a mean over directions, and the single index and the reflectance follow from the mean electronic permittivity. The principal indices are listed lowest first, and the birefringence is their spread.", "Tensors have x along a and y in the plane of a and b, and a Born tensor is that of the atom at its site's listed position, with a row for each direction of the field. An element's sites are numbered in the structure's order.", "The structure's stability wasn't tested in HSE06.", "The remaining notes are on the crystal's structure and ground state.", "A real form can lie above another if it is made at high pressure or temperature. DFT can also misrank two forms, as r²SCAN puts rutile above anatase, and hcp Co above bcc.", "Er is calculated as trivalent, with its 4f electrons held in the core, so their moment and levels are left out. Its PAW file is pslibrary's, regenerated with an added f projector that was set by agreement with VASP."], "caution": "Some of these results are doubtful; see the notes after them.", "structure": {"cell": {"a": 7.81, "b": 3.86, "c": 7.78, "beta": 90.14}, "sites": [["Er", "4e", 0.2251, 0.2115, 0.3707], ["S", "4e", 0.1308, 0.7379, 0.1257], ["S", "4e", 0.4964, 0.6629, 0.3883]], "relaxed_in": "r²SCAN", "starting_structure": "a calculated one from the Materials Project"}, "values": {"electronic_permittivity": 8.21, "refractive_index": 2.86, "principal_refractive_indices": [2.634, 2.838, 3.103], "birefringence": 0.469, "reflectance_below_the_gap": 0.233, "electronic_polarisability_Å3_per_formula_unit": 9.88, "electronic_permittivity_tensor": [[6.94, 0, 0.06], [0, 8.06, 0], [0.06, 0, 9.63]], "born_charges_e": [{"site": "Er", "mean": 3.96, "tensor": [[4.13, 0.28, 0.11], [0.09, 3.86, 0.3], [0.11, 0, 3.9]]}, {"site": "S1", "mean": -2.55, "tensor": [[-2.16, -0.05, -0.01], [0.09, -2.69, -0.08], [-0.04, -0.17, -2.79]]}, {"site": "S2", "mean": -1.41, "tensor": [[-1.97, -0.28, -0.11], [-0.22, -1.17, -1.09], [-0.07, -1.4, -1.11]]}]}, "ground_state": {"method": "r²SCAN", "program": "our DFT code", "energy_above_hull_meV_per_atom": 29, "magnetic_order_without_4f_moments": "none"}, "notes_on_the_results": {"notes": ["The field's k-mesh was a little too coarse. So HSE06's response is corrected by two thirds of the change that r²SCAN shows from that mesh to a converged one, since HSE06's electronic permittivity changed by about that share in our tests. Uncorrected, the mean electronic permittivity is 8.07.", "Where the gap without exact exchange is narrow or closed, as it is here, HSE06's electronic permittivity can be far off.", "The remaining notes are on the crystal's structure and ground state.", "Another structure of this formula, one from OQMD in space group C2/m, lies 21 meV per atom below the crystal.", "At its size, the gap in r²SCAN is typically 20 to 40% too narrow, by our tests, and can be under half the real one."]}, "run_times": {"this_property": ["Our DFT code, HSE06 single point (12 atoms, 24 k-points): 39 s on 16 vCPUs (AMD EPYC).", "Our DFT code, HSE06 DFPT permittivity and Born charges with their ground state (12 atoms, 24 k-points): 5.1 min on 16 vCPUs (AMD EPYC).", "Our DFT code, HSE06 DFPT permittivity and Born charges with their ground state (12 atoms, 72 k-points): 25 min on 32 vCPUs (Intel Xeon).", "Our DFT code, r²SCAN DFPT permittivity and Born charges with their ground state, 3 runs (12 atoms): from 53 s (24 k-points) to 1.9 min (72 k-points, 96-point k-mesh for the field's response in a reduced basis, 960-point k-mesh for the sum of the electric susceptibility) on 16 vCPUs, summing to 4.0 min.", "Together these used 16 vCPU-hours."]}}